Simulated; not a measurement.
{"formula": "La2YZrP4", "space_group": "P2/m", "property": "Bader charges", "method": {"name": "r²SCAN, with Bader's analysis of the density", "program": "our DFT code", "known_error": "In our tests on over 100 crystals, our DFT code's and VASP's mean charges of an element differed by 0.01 e in the median, and by about 0.3 e at most, in perchlorates, where our DFT code's match a calculation with all the electrons."}, "notes": ["A Bader charge is not an oxidation state: in a salt it's usually smaller, and in an alloy it also counts how the atoms share the space.", "Our own script averages the atoms' charges, and gives any maximum of the density on a bond between two like atoms of a non-metal or metalloid to those atoms.", "Electrons between the atoms, as in an electride, count as an atom's unless the density has a maximum there."], "structure": {"cell": {"a": 7.023, "b": 4.051, "c": 7.084, "beta": 109.15}, "sites": [["La", "1a", 0, 0, 0], ["La", "1e", 0.5, 0.5, 0], ["Y", "1f", 0, 0.5, 0.5], ["Zr", "1g", 0.5, 0, 0.5], ["P", "2m", 0.2524, 0, 0.7282], ["P", "2n", 0.2673, 0.5, 0.2766]], "relaxed_in": "r²SCAN", "starting_structure": "a calculated one from the Alexandria database"}, "values": {"mean_charges_e": {"La": 1.63, "Y": 1.83, "Zr": 1.88, "P": -1.74}, "mean_basin_volumes_Å3": {"La": 21.7, "Y": 15.0, "Zr": 14.7, "P": 29.3}}, "ground_state": {"method": "r²SCAN", "program": "our DFT code", "energy_above_hull_meV_per_atom": 29, "magnetic_order": "none"}, "run_times": {"this_property": ["Our DFT code, r²SCAN single point with Bader charges (8 atoms, 432 k-points): 7 s on 16 vCPUs (AMD EPYC)."]}}